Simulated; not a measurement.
{"property": "hyperfine couplings of a paramagnetic defect, as ESR and ENDOR would see them", "host": "monoclinic HfO₂", "formula": "HfO2", "defect": "C on a site of O next to La on a site of Hf", "symbol": "C_O–La_Hf", "charge": -2, "spin_S": "1/2", "lies_on": "site 1 of O's 2 kinds (4 Hf at a mean 2.20 Å in the crystal)", "method": "Every coupling is calculated by DFT, and not measured, in the plane-wave PAW program VASP 6.6.1 (a patched build), with the tensors as in Szász, Hornos, Marsman and Gali (Phys. Rev. B 88, 075202). Each is under its method's name: the screened hybrid HSE06; DD-PBE0, an unscreened hybrid with a share of 1/ε∞ = 0.22 of exact exchange (with ε∞ from r²SCAN in our DFT code); the meta-GGA r²SCAN; or the GGA PBEsol. With less exact exchange a trapped carrier tends to spread further. The cell has 144 sites, on r²SCAN's lattice from our DFT code, with the Γ point alone, a cutoff of 400 eV and the PAW files C, Hf_sv, La_GW and O. The starting structure and the spin came from an earlier search over sites, shapes and spins, in r²SCAN and HSE06 in our DFT code. HSE06 relaxed it at that spin, aiming at forces under 0.05 eV/Å. Each method was then made self-consistent at that one structure and spin, from HSE06's orbitals. The contact term includes VASP's perturbative term for the core's polarisation at C and O, which VASP finds with a GGA's potential in every method. It leaves out the frozen core's polarisation at Hf and La. No quadrupole coupling is given for La and Hf, as the field gradient there depends too much on the PAW file or on spin–orbit coupling. The calculation is scalar-relativistic, with no spin–orbit coupling, and so has no g shift and no orbital term. It has no vibrations either. Nuclear spins, moments and abundances are from EasySpin's table, after Stone (IAEA INDC(NDS)-0658 and 0650).", "lab_check": "For nuclei other than transition-metal guests' own, the method passed its check against 73 measured couplings of 45 centres: HSE06's median error in a coupling's size was 7%, with 65 within 30%. DD-PBE0's was 7%, r²SCAN's 10% and PBEsol's 19%. HSE06's median error in 16 measured quadrupole couplings' sizes was 8%, and 58 of 71 centres had the point group of their source's model. Signs weren't checked, and many of the measured values were read from abstracts or from others' tables. Another 8 measured centres have no finished calculation.", "known_error": "In tests in HSE06 on a few centres, the largest coupling of the atom with the most spin changed by up to 7% in a cell twice as large (5 centres, in SiC, AlN, Si₃N₄ and HfO₂), by up to 3% with a higher cutoff and finer grids (9 centres), and by under 1% when relaxed further (10). In the first two of those tests, weaker couplings changed by up to 11% and 6%. All of those were at the Γ point. For five more centres in smaller cells of InGaZnO₄, In₂O₃ and ZnO, three of them at a mean-value point, the higher cutoff and finer grids changed none by over 4%. In narrower gaps the spin reaches further, and the errors are larger: for Se⁺ in Si, in PBEsol, 512 sites on a mesh changed the nearest Si's coupling by about 20%, and a weaker one by over a factor of two. Each PAW file was tested on a few small radicals or free ions, against all-electron X2C in PySCF in the same functional, with the coupling's operator by our own code. Each isotope below has VASP's error in a for the worst test with s-like spin, and for the worst with pure p or d spin, whose a comes from polarisation alone, where there was such a test. Those errors are percentages of the all-electron HSE06 value, and a positive one lies on the side away from zero. With p or d spin, much of r²SCAN's and PBEsol's difference from HSE06 in a is this error in the core's treatment, so b and the atoms' spins compare the functionals more fairly. The field gradients weren't tested in that way. Quadrupole couplings of B, Zn, Ga, Ge and In may be somewhat off. Searching 61 defects again, with three times the random moves, found a lower state at 7 of their 183 stable charges (4%).", "definitions": "Couplings are for H = S·A·I, with the state's whole spin S, and include the sign of the isotope's magnetic moment. The isotropic part a is the contact term. The axial part b is half of the dipolar principal value of largest size, so an axial tensor has a + 2b along its axis and a − b across it. At g = 2, 28.0 MHz splits a line by 1 mT. Vzz is the electric field gradient's principal value of largest size, and η is |Vxx − Vyy|/|Vzz|. In the methods other than HSE06, b and Vzz are from the principal values whose axes lie nearest to HSE06's. An atom's spin is the net spin, in electrons, of all the space that is nearer to it than to any other atom, so a vacancy's is shared among its neighbours. The parts by angular momentum are those within its PAW sphere, which misses much of a diffuse orbital and can take in some of a neighbour's. Places are in Å from the defect's middle. They and the axes are in the Cartesian frame of the primitive cell below. A small v is a vacancy.", "structure_in_HSE06": {"in_words": "One C lies on a 4-fold site of O, with 3 Hf at 2.15 to 2.20 Å, 1 La at 2.37 Å and 2 O at 2.65 to 2.76 Å. One La lies on a 7-fold site of Hf, with 6 O at 2.25 to 2.46 Å and 1 C at 2.37 Å. Those two atoms are 2.37 Å apart.", "atoms_as_element_x_y_z_spin": ["C 0.63 -0.57 0.83 0.71", "La -0.63 0.57 -0.83 0.09", "Hf 1.18 1.03 2.15 0.02", "Hf -1.07 -1.65 1.71 0.02", "Hf 1.58 -2.05 -0.50 0.01", "O -1.90 -1.14 -0.13 0.01", "O -2.56 1.66 -1.28 0.01", "O 0.15 2.22 0.64 0.01", "O -1.43 -0.16 -2.98 0.00", "O 1.07 -0.68 -2.05 0.01", "O 0.61 2.21 -2.18 0.00", "O 0.06 -0.60 3.41 0.03", "O 0.02 -3.28 0.51 0.01", "O 2.93 -0.11 2.43 0.01", "O 2.37 -2.76 1.39 0.03"]}, "spin_on_all_atoms_by_element": {"HSE06": {"C": 0.71, "Hf": 0.06, "La": 0.09, "O": 0.15}, "DD-PBE0": {"C": 0.71, "Hf": 0.06, "La": 0.09, "O": 0.15}, "r²SCAN": {"C": 0.7, "Hf": 0.05, "La": 0.09, "O": 0.16}, "PBEsol": {"C": 0.65, "Hf": 0.07, "La": 0.09, "O": 0.19}}, "isotopes": {"¹³⁹La": {"I": "7/2", "γ/2π_MHz/T": 6.061, "Q_barn": 0.2, "natural_abundance_percent": 99.91, "tests_on_radicals": {"with pure d spin": "none", "with s-like spin": {"all_electron_a_in_HSE06_MHz": 2920, "VASP's_error_percent": {"HSE06": -8, "r²SCAN": -11, "PBEsol": -17}}, "VASP's_error_in_b_in_HSE06_percent": -2}}, "¹³C": {"I": "1/2", "γ/2π_MHz/T": 10.708, "natural_abundance_percent": 1.07, "tests_on_radicals": {"with s-like spin": {"all_electron_a_in_HSE06_MHz": 288, "VASP's_error_percent": {"HSE06": 1, "r²SCAN": 9, "PBEsol": 5}}, "with pure p spin": {"all_electron_a_in_HSE06_MHz": 83.2, "VASP's_error_percent": {"HSE06": 5, "r²SCAN": 40, "PBEsol": 19}}, "VASP's_error_in_b_in_HSE06_percent": 3}}, "¹⁷O": {"I": "5/2", "γ/2π_MHz/T": -5.774, "Q_barn": -0.0256, "natural_abundance_percent": 0.038, "tests_on_radicals": {"with s-like spin": {"all_electron_a_in_HSE06_MHz": -275, "VASP's_error_percent": {"HSE06": 3, "r²SCAN": 15, "PBEsol": 6}}, "with pure p spin": {"all_electron_a_in_HSE06_MHz": -58.8, "VASP's_error_percent": {"HSE06": 5, "r²SCAN": 69, "PBEsol": 19}}, "VASP's_error_in_b_in_HSE06_percent": 2}}, "¹⁷⁷Hf": {"I": "7/2", "γ/2π_MHz/T": 1.728, "Q_barn": 3.37, "natural_abundance_percent": 18.6, "tests_on_radicals": {"with pure d spin": "none", "with s-like spin": {"all_electron_a_in_HSE06_MHz": 511, "VASP's_error_percent": {"HSE06": 10, "r²SCAN": 10, "PBEsol": 12}}, "VASP's_error_in_b_in_HSE06_percent": -7}}}, "about_the_shells": "No symmetry was imposed on the runs. The approximate point group has those of the crystal's operations that keep the nearby atoms within 0.07 Å (0.2 Å in a flexible network, if its bonds match), and the main spins and their couplings within 15%, in HSE06 or on a mesh if one was run. Spins and tensors are averaged over it, since the supercell and its k-point often have less symmetry than the defect. Where they split like nuclei by more than that, the group found is too low. A shell is the nuclei of one element that lie about as far from the defect's middle and whose principal values match within about 5% of the largest, by symmetry or by chance. Its values are their mean, and its place, neighbours and axis are those of one of them. Only the defect's own atoms, those with the most spin and the most strongly coupled are given, and none that lies nearly as close to the defect's image in the next cell. The values are for one frozen structure, whose spin can be gathered on fewer atoms than ESR finds. A real centre that hops or tunnels between like distortions shows their average, and one on another of the host's sites may differ.", "approximate_point_group": "C1", "shells": [{"nucleus": "¹³⁹La", "count": 1, "role": "the defect's own", "place_Å": "-0.63 0.57 -0.83", "from_the_nearest_atom_with_the_most_spin_Å": 2.37, "neighbours": "6 O at 2.25 to 2.46 Å and 1 C at 2.37 Å", "spin_on_each_atom": {"HSE06": 0.086, "DD-PBE0": 0.086, "r²SCAN": 0.089, "PBEsol": 0.087}, "spin_in_its_sphere_in_HSE06": {"s": 0.008, "p": 0.029, "d": 0.041, "f": 0.014}, "isotropic_a_MHz": {"HSE06": 331, "DD-PBE0": 324, "r²SCAN": 366, "PBEsol": 269}, "axial_b_MHz": {"HSE06": 71.7, "DD-PBE0": 72.0, "r²SCAN": 72.4, "PBEsol": 76.7}, "principal_values_in_HSE06_MHz": [474, 260, 259], "axis_of_b_in_HSE06": "0.57 -0.48 0.67"}, {"nucleus": "¹³C", "count": 1, "role": "the defect's own and the one with the most spin in HSE06", "place_Å": "0.63 -0.57 0.83", "neighbours": "3 Hf at 2.15 to 2.20 Å and 1 La at 2.37 Å", "spin_on_each_atom": {"HSE06": 0.711, "DD-PBE0": 0.707, "r²SCAN": 0.703, "PBEsol": 0.654}, "spin_in_its_sphere_in_HSE06": {"s": 0.017, "p": 0.344}, "isotropic_a_MHz": {"HSE06": 35.7, "DD-PBE0": 34.2, "r²SCAN": 87.6, "PBEsol": 35.3}, "core's_part_of_a_in_HSE06_MHz": -69.5, "axial_b_MHz": {"HSE06": 59.5, "DD-PBE0": 59.4, "r²SCAN": 61.0, "PBEsol": 54.5}, "principal_values_in_HSE06_MHz": [155, -24.4, -23.3], "axis_of_b_in_HSE06": "0.41 -0.47 0.78"}, {"nucleus": "¹⁷O", "count": 1, "place_Å": "0.06 -0.60 3.41", "from_the_nearest_atom_with_the_most_spin_Å": 2.65, "neighbours": "4 Hf at 2.09 to 2.34 Å", "spin_on_each_atom": {"HSE06": 0.032, "DD-PBE0": 0.032, "r²SCAN": 0.033, "PBEsol": 0.037}, "spin_in_its_sphere_in_HSE06": {"s": 0.002, "p": 0.021}, "isotropic_a_MHz": {"HSE06": -19.1, "DD-PBE0": -18.9, "r²SCAN": -21.1, "PBEsol": -17.5}, "core's_part_of_a_in_HSE06_MHz": 3.38, "axial_b_MHz": {"HSE06": -4.6, "DD-PBE0": -4.66, "r²SCAN": -5.01, "PBEsol": -5.18}, "principal_values_in_HSE06_MHz": [-28.3, -14.6, -14.4], "axis_of_b_in_HSE06": "-0.40 0.28 0.87", "quadrupole_coupling_eQVzz/h_MHz": {"HSE06": -0.85, "DD-PBE0": -0.86, "r²SCAN": -0.89, "PBEsol": -0.88}, "η_in_HSE06": 0.96}, {"nucleus": "¹⁷⁷Hf", "count": 1, "place_Å": "1.58 -2.05 -0.50", "from_the_nearest_atom_with_the_most_spin_Å": 2.2, "neighbours": "6 O at 2.09 to 2.26 Å and 1 C at 2.20 Å", "spin_on_each_atom": {"HSE06": 0.013, "DD-PBE0": 0.013, "r²SCAN": 0.011, "PBEsol": 0.017}, "spin_in_its_sphere_in_HSE06": {"d": 0.009}, "isotropic_a_MHz": {"HSE06": -22.1, "DD-PBE0": -21.6, "r²SCAN": -27.4, "PBEsol": -17.2}, "axial_b_MHz": {"HSE06": 0.85, "DD-PBE0": 0.85, "r²SCAN": 0.85, "PBEsol": 0.73}, "principal_values_in_HSE06_MHz": [-23.5, -22.3, -20.4], "axis_of_b_in_HSE06": "0.68 -0.22 0.70"}, {"nucleus": "¹⁷O", "count": 1, "place_Å": "2.37 -2.76 1.39", "from_the_nearest_atom_with_the_most_spin_Å": 2.85, "neighbours": "3 Hf at 2.04 to 2.17 Å", "spin_on_each_atom": {"HSE06": 0.032, "DD-PBE0": 0.033, "r²SCAN": 0.033, "PBEsol": 0.036}, "spin_in_its_sphere_in_HSE06": {"s": 0.002, "p": 0.022}, "isotropic_a_MHz": {"HSE06": -12.2, "DD-PBE0": -12.0, "r²SCAN": -13.6, "PBEsol": -10.3}, "core's_part_of_a_in_HSE06_MHz": 3.63, "axial_b_MHz": {"HSE06": -4.68, "DD-PBE0": -4.72, "r²SCAN": -4.96, "PBEsol": -5.03}, "principal_values_in_HSE06_MHz": [-21.6, -7.57, -7.43], "axis_of_b_in_HSE06": "-0.64 0.76 0.09", "quadrupole_coupling_eQVzz/h_MHz": {"HSE06": -0.84, "DD-PBE0": -0.8, "r²SCAN": -0.69, "PBEsol": -0.62}, "η_in_HSE06": 0.65}, {"nucleus": "¹⁷⁷Hf", "count": 1, "place_Å": "1.18 1.03 2.15", "from_the_nearest_atom_with_the_most_spin_Å": 2.15, "neighbours": "6 O at 2.05 to 2.34 Å and 1 C at 2.15 Å", "spin_on_each_atom": {"HSE06": 0.018, "DD-PBE0": 0.018, "r²SCAN": 0.016, "PBEsol": 0.022}, "spin_in_its_sphere_in_HSE06": {"d": 0.016}, "isotropic_a_MHz": {"HSE06": -16.8, "DD-PBE0": -16.4, "r²SCAN": -23.1, "PBEsol": -13.6}, "axial_b_MHz": {"HSE06": 1.93, "DD-PBE0": 1.95, "r²SCAN": 1.85, "PBEsol": 1.98}, "principal_values_in_HSE06_MHz": [-19.4, -18.0, -12.9], "axis_of_b_in_HSE06": "-0.12 0.99 -0.02"}, {"nucleus": "¹⁷O", "count": 1, "place_Å": "-2.56 1.66 -1.28", "from_the_nearest_atom_with_the_most_spin_Å": 4.43, "neighbours": "2 Hf at 1.97 to 2.05 Å and 1 La at 2.27 Å", "spin_on_each_atom": {"HSE06": 0.013, "DD-PBE0": 0.013, "r²SCAN": 0.015, "PBEsol": 0.018}, "spin_in_its_sphere_in_HSE06": {"s": 0.001, "p": 0.01}, "isotropic_a_MHz": {"HSE06": -10.3, "DD-PBE0": -10.2, "r²SCAN": -11.3, "PBEsol": -10.2}, "core's_part_of_a_in_HSE06_MHz": 1.55, "axial_b_MHz": {"HSE06": -2.12, "DD-PBE0": -2.15, "r²SCAN": -2.39, "PBEsol": -2.82}, "principal_values_in_HSE06_MHz": [-14.5, -8.18, -8.12], "axis_of_b_in_HSE06": "0.93 -0.36 -0.05", "quadrupole_coupling_eQVzz/h_MHz": {"HSE06": 1.61, "DD-PBE0": 1.61, "r²SCAN": 1.63, "PBEsol": 1.44}, "η_in_HSE06": 0.3}, {"nucleus": "¹⁷O", "count": 1, "place_Å": "2.93 -0.11 2.43", "from_the_nearest_atom_with_the_most_spin_Å": 2.84, "neighbours": "3 Hf at 2.03 to 2.10 Å", "spin_on_each_atom": {"HSE06": 0.015, "DD-PBE0": 0.015, "r²SCAN": 0.015, "PBEsol": 0.016}, "spin_in_its_sphere_in_HSE06": {"s": 0.001, "p": 0.008}, "isotropic_a_MHz": {"HSE06": -6.06, "DD-PBE0": -5.97, "r²SCAN": -6.84, "PBEsol": -4.97}, "core's_part_of_a_in_HSE06_MHz": 1.35, "axial_b_MHz": {"HSE06": -2.08, "DD-PBE0": -2.1, "r²SCAN": -2.25, "PBEsol": -2.2}, "principal_values_in_HSE06_MHz": [-10.2, -4.08, -3.87], "axis_of_b_in_HSE06": "0.76 0.43 0.49", "quadrupole_coupling_eQVzz/h_MHz": {"HSE06": -0.75, "DD-PBE0": -0.71, "r²SCAN": -0.6, "PBEsol": -0.53}, "η_in_HSE06": 0.7}], "agreement_between_methods": {"about": "Each is against HSE06. The overlap is 1 − Σ|s − s′|/Σ(|s| + |s′|) over all atoms, and is 1 where their spins are the same. The counts and the mean are over the shells above that have a principal value of 5 MHz or more in HSE06, and the mean is of the changes' sizes, in the principal value whose axis lies nearest to that of HSE06's largest. DD-PBE0 has nearly HSE06's share of exact exchange in this host, so their agreement is little test.", "DD-PBE0": {"overlap_of_the_atoms'_spins": 1.0, "shells_with_the_same_sign_of_a": "8 of 8", "same_strongest_shell": true, "mean_change_in_the_largest_principal_value_percent": 1}, "r²SCAN": {"overlap_of_the_atoms'_spins": 0.98, "shells_with_the_same_sign_of_a": "8 of 8", "same_strongest_shell": true, "mean_change_in_the_largest_principal_value_percent": 18}, "PBEsol": {"overlap_of_the_atoms'_spins": 0.94, "shells_with_the_same_sign_of_a": "8 of 8", "same_strongest_shell": true, "mean_change_in_the_largest_principal_value_percent": 10}}, "host_crystal": {"space_group": "P2_1/c", "primitive_cell_Å": ["5.1136 0.0000 -0.0068", "0.0000 5.1816 0.0000", "-0.8647 0.0000 5.2237"], "supercell_matrix": [[-1, 2, -1], [1, 2, 1], [2, -1, -1]], "nearest_image_Å": 12.4}, "run_times": ["a rough start in PBEsol or PBEsol+U, an HSE06 relaxation, and the couplings in HSE06 and then in the three other methods, in VASP (144 atoms): 7,306 s on 16 vCPUs (AMD EPYC)."]}